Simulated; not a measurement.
{"formula": "C11H14N2O2", "space_group": "C2/c", "property": "Bader charges", "method": {"name": "r²SCAN+rVV10, with Bader's analysis of the density", "program": "our DFT code", "known_error": "In our tests on over 100 crystals, our DFT code's and VASP's mean charges of an element differed by 0.01 e in the median, and by about 0.3 e at most, in perchlorates, where our DFT code's match a calculation with all the electrons."}, "notes": ["Sites are numbered by element in the order of the structure's list, and are given only where an element's atoms differ by 0.05 e or more.", "A Bader charge is not an oxidation state: in a salt it's usually smaller, and in an alloy it also counts how the atoms share the space.", "Our own script averages the atoms' charges, and gives any maximum of the density on a bond between two like atoms of a non-metal or metalloid to those atoms.", "The remaining notes are on the crystal's structure and ground state.", "In a crystal of molecules, the gap in r²SCAN+rVV10 was typically 35 to 45% narrower than by G₀W₀ in our tests."], "values": {"mean_charges_e": {"C": 0.36, "H": 0.07, "O": -1.2, "N": -1.34}, "charges_of_unlike_sites_e": {"C1": -0.02, "C2": 0.02, "C3": 1.02, "C4": 0.09, "C5": -0.07, "C6": 0.96, "H1": 0.04, "H2": 0.07, "H3": 0.04, "H4": 0.11, "H5": 0.09, "H6": 0.07, "H7": 0.1}, "mean_basin_volumes_Å3": {"C": 8.1, "H": 5.7, "O": 17.0, "N": 21.5}}, "structure": {"cell": {"a": 12.208, "b": 7.704, "c": 10.559, "beta": 95.6}, "sites": [["C", "4e", 0, 0.0639, 0.25], ["C", "8f", 0.0176, 0.1748, 0.3709], ["C", "8f", 0.1018, 0.0531, 0.74], ["C", "8f", 0.1132, 0.3036, 0.3694], ["C", "8f", 0.1282, 0.1834, 0.8439], ["C", "8f", 0.1277, 0.3965, 0.4891], ["H", "8f", 0.0338, 0.0904, 0.4533], ["H", "8f", 0.0583, 0.2446, 0.1165], ["H", "8f", 0.0543, 0.255, 0.8638], ["H", "8f", 0.1005, 0.3987, 0.2924], ["H", "8f", 0.1584, 0.117, 0.9321], ["H", "8f", 0.1911, 0.2732, 0.8179], ["H", "8f", 0.191, 0.2385, 0.3567], ["O", "8f", 0.1575, 0.0367, 0.6515], ["N", "8f", 0.136, 0.4659, 0.5865]], "relaxed_in": "r²SCAN+rVV10", "starting_structure": "a measured one from the Crystallography Open Database"}, "ground_state": {"method": "r²SCAN+rVV10", "program": "our DFT code", "energy_above_hull_meV_per_atom": 208, "magnetic_order": "none"}, "notes_on_the_results": {"notes": ["The remaining notes are on the crystal's structure and ground state.", "Its volume ends 8% smaller than in the measured structure from which it began. The calculation leaves out thermal and zero-point expansion."]}, "run_times": {"this_property": ["Our DFT code, r²SCAN+rVV10 single point with Bader charges (58 atoms, 75 k-points): 28 s on 16 vCPUs (AMD EPYC)."]}}